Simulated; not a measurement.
{"formula": "Pd6Bi2P", "space_group": "Fm-3m", "property": "orbital make-up of the electronic states", "method": {"name": "r²SCAN, with Löwdin's projections of the states", "program": "our DFT code", "known_error": "In our tests on 61 crystals, our DFT code and VASP agreed within 0.05 eV on a centre and 1 point on a share nine times in ten, but another choice of orbitals often changes a share by 10 to 60% of itself, and typically moves a centre by 0.1 eV, or by 0.3 for an early metal's d and 0.7 for a metal's p."}, "notes": ["Our DFT code projects the states on free atoms' orbitals, made orthogonal by Löwdin's method, and our own script averages over energy, so counts and shares are approximate.", "A shell's centre is the mean energy of the middle 80% of its filled states, over all its element's atoms, and its marks are the means around their 10% and 90% points. Its count includes its share of the bonds, so a formally empty shell has one too.", "Energies are from the Fermi level, and states are counted down to −12 eV, or −17 for Bi 6s, Bi 6p and P 3p. A shell may have gaps between its marks, so its centre is a mean and needn't be a level. Weight in a distant band can pull a mark far out, and the centre too.", "Densities of states are of both spins, and are converged to about 5%, except beside narrow peaks and in dips. Those at the Fermi level are averaged over about 0.1 eV, so beside a steep edge they take in its tail.", "The rest of the states lies in shells that aren't named, such as most elements' outer s, or in no orbital, as between the atoms. Most metals' empty p shells aren't projected on, so their neighbours' counts and shares take in part of that weight.", "These states are calculated without spin–orbit coupling, which would split Bi 6p."], "values": {"filled_shells": {"Pd 4d": {"electrons_per_atom": 9.3, "centre_eV": -2.96, "lower_mark_eV": -4.9, "upper_mark_eV": -1.3}, "Bi 6s": {"electrons_per_atom": 1.9, "centre_eV": -10.69, "lower_mark_eV": -11.9, "upper_mark_eV": -2.1}, "Bi 6p": {"electrons_per_atom": 2.9, "centre_eV": -3.72, "lower_mark_eV": -5.8, "upper_mark_eV": -0.6}, "P 3p": {"electrons_per_atom": 3.4, "centre_eV": -5.25, "lower_mark_eV": -6.6, "upper_mark_eV": -0.6}}, "states_at_the_fermi_level_per_eV_per_atom": 0.26, "mean_states_per_eV_per_atom_in_ranges_from_the_fermi_level": {"−1.5 to 0 eV": 0.74, "−0.3 to 0 eV": 0.37, "0 to 0.3 eV": 0.24, "0 to 1.5 eV": 0.36}, "shares_at_the_fermi_level_percent": {"Pd 4d": 44, "Bi 6p": 33, "P 3p": 9, "Bi 6s": 2, "the rest": 12}, "states_at_the_fermi_level_per_eV_per_atom_of_its_element": {"Pd 4d": 0.17, "Bi 6s": 0.026, "Bi 6p": 0.39, "P 3p": 0.21}}, "structure": {"cell": {"a": 8.617}, "sites": [["Pd", "24e", 0.2645, 0, 0], ["Bi", "8c", 0.25, 0.25, 0.25], ["P", "4a", 0, 0, 0]], "relaxed_in": "r²SCAN", "starting_structure": "a calculated one from the Alexandria database"}, "ground_state": {"method": "r²SCAN", "program": "our DFT code", "energy_above_hull_meV_per_atom": 64, "magnetic_order": "none"}, "notes_on_the_results": {"notes": ["Within 1.5 eV of the Fermi level the density of states, per eV and atom and averaged over about 0.1 eV, is highest (1.47) at −0.80 eV. It stays above half of that from −0.97 to −0.63 eV. Within 1.5 eV of the Fermi level it is lowest (0.23) at +0.10 eV."]}, "run_times": {"this_property": ["Our DFT code, r²SCAN single point with density of states (9 atoms, 7×7×7 k-mesh, 13×13×13 k-mesh for the density of states): 32 s on 4 vCPUs (Intel Xeon)."]}}